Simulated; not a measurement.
{"formula": "KBeMnSe3", "space_group": "Cmcm", "property": "orbital make-up of the electronic states", "method": {"name": "r²SCAN, with Löwdin's projections of the states", "program": "our DFT code", "known_error": "In our tests on 61 crystals, our DFT code and VASP agreed within 0.05 eV on a centre and 1 point on a share nine times in ten, but another choice of orbitals often changes a share by 10 to 60% of itself, and typically moves a centre by 0.1 eV, or by 0.3 for an early metal's d and 0.7 for a metal's p."}, "notes": ["Our DFT code projects the states on free atoms' orbitals, made orthogonal by Löwdin's method, and our own script averages over energy, so counts and shares are approximate.", "A shell's centre is the mean energy of the middle 80% of its filled states, over all its element's atoms, and its marks are the means around their 10% and 90% points. Its count includes its share of the bonds, so a formally empty shell has one too.", "Energies are from the Fermi level, and states are counted down to −12 eV, or −17 for K 3p and Se 4p. A shell may have gaps between its marks, so its centre is a mean and needn't be a level. Weight in a distant band can pull a mark far out, and the centre too.", "Densities of states are of both spins, and are converged to about 5%, except beside narrow peaks and in dips. Those at the Fermi level are averaged over about 0.1 eV, so beside a steep edge they take in its tail.", "The empty d shell of K isn't projected on, though those of Ca, Sr and Ba are. So the other atoms' figures take in part of that weight, and can read up to about a fifth higher than they would beside one of those three.", "The rest of the states lies in shells that aren't named, such as most elements' outer s, or in no orbital, as between the atoms. Most metals' empty p shells aren't projected on, so their neighbours' counts and shares take in part of that weight.", "These states are calculated without spin–orbit coupling, which would split Se 4p.", "The remaining notes are on the crystal's structure and ground state.", "Without a U, r²SCAN can turn an insulating sulfide or selenide with moments into a metal, as r²SCAN did GaV₄S₈ in our tests, though most such metals had no gap in HSE06 either.", "r²SCAN can give a metal moments that are too large, or that the real one lacks, and can choose the wrong order."], "caution": "The crystal's structure or ground state is in some doubt; see the notes after the results.", "structure": {"cell": {"a": 3.71, "b": 14.621, "c": 10.181}, "sites": [["K", "4c", 0, 0.2585, 0.25], ["Be", "4c", 0, 0.5339, 0.25], ["Mn", "4a", 0, 0, 0], ["Se", "4c", 0, 0.9439, 0.25], ["Se", "8f", 0, 0.3864, 0.563]], "relaxed_in": "r²SCAN", "starting_structure": "a calculated one from the Open Quantum Materials Database"}, "values": {"filled_shells": {"K 3p": {"electrons_per_atom": 6.0, "centre_eV": -14.37, "lower_mark_eV": -14.6, "upper_mark_eV": -14.1}, "Mn 3d": {"electrons_per_atom": 5.3, "centre_eV": -3.48, "lower_mark_eV": -4.7, "upper_mark_eV": -1.8}, "Se 4p": {"electrons_per_atom": 4.7, "centre_eV": -2.9, "lower_mark_eV": -5.0, "upper_mark_eV": -1.1}}, "states_at_the_fermi_level_per_eV_per_atom": 0.26, "mean_states_per_eV_per_atom_in_ranges_from_the_fermi_level": {"−1.5 to 0 eV": 0.31, "−0.3 to 0 eV": 0.23, "0 to 0.3 eV": 0.26, "0 to 1.5 eV": 0.11}, "shares_at_the_fermi_level_percent": {"Se 4p": 66, "Mn 3d": 28, "the rest": 6}, "states_at_the_fermi_level_per_eV_per_atom_of_its_element": {"Mn 3d": 0.44, "Se 4p": 0.35}}, "ground_state": {"method": "r²SCAN", "program": "our DFT code", "energy_above_hull_meV_per_atom": 23, "magnetic_order": "antiferromagnetic", "kind_of_order_is_decided_in_this_method": false}, "notes_on_the_results": {"notes": ["Within 1.5 eV of the Fermi level the density of states, per eV and atom and averaged over about 0.1 eV, is highest (0.63) at −1.30 eV. Unaveraged, it is under 0.002, as in a gap or a very light band, from about +0.67 to +1.62 eV.", "The remaining notes are on the crystal's structure and ground state.", "The magnetic order is undecided, since the lowest states are too close to rank with confidence."]}, "run_times": {"this_property": ["Our DFT code, r²SCAN single point with density of states (24 atoms, 100 k-points, 567-point k-mesh for the density of states, spin-polarised): 3.4 min on 16 vCPUs (Intel Xeon)."]}}